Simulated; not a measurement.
{"title": "Later ligand exchange, on amorphous SiO₂ with 4.1 OH per nm²: first AlCl₃ monomer binds at O–H and loses Cl as HCl; then the grafted group loses Cl as HCl to another O–H; and in this step the grafted group loses Cl as HCl to another O–H", "sort": "later ligand exchange", "process": "Steps of this sort occur in a precursor's half-cycle of atomic layer deposition. These molecules and this surface are one of many combinations that were calculated for comparison, and need not be a working process.", "equation": "O–H* + (O)₂AlCl* → (O)₃Al* + HCl", "notation": "A star marks what is bound to the surface. The atoms before a grafted atom count the surface's hydrogens that its ligands have taken, and it may be bonded to more.", "surface": "amorphous SiO₂ with 4.1 OH per nm², carrying the product of O–H* + AlCl₃ → O–AlCl₂* + HCl, and then of O–H* + O–AlCl₂* → (O)₂AlCl* + HCl. Its Al atom is bonded to two O and one OH of the face's own", "molecules": ["AlCl₃, aluminium trichloride", "HCl, hydrogen chloride"], "series": [{"series": "on several surfaces: first AlCl₃ monomer binds at X–H and loses Cl as HCl; then the grafted group loses Cl as HCl to another X–H; and in this step the grafted group loses Cl as HCl to another X–H", "what_changes": "the surface", "here": "amorphous SiO₂ with 4.1 OH per nm²"}, {"series": "on amorphous SiO₂ with 4.1 OH per nm²: first MCl₃ binds at O–H and loses Cl as HCl; then the grafted group loses Cl as HCl to another O–H; and in this step the grafted group loses Cl as HCl to another O–H", "what_changes": "the central atom M", "here": "Al"}, {"series": "on amorphous SiO₂ with 4.1 OH per nm²: first AlL₃ binds at O–H and loses L as HL; then the grafted group loses L as HL to another O–H; and in this step the grafted group loses L as HL to another O–H", "what_changes": "the ligand L", "here": "Cl"}, {"series": "on amorphous SiO₂ with 4.1 OH per nm²: AlCl₃ monomer loses one Cl after another, the first as it arrives from the gas", "what_changes": "the number of ligands already lost", "here": 2}], "method": {"slab": "The slab was cut from a glass that the learned potential PET-MAD-S 1.6 quenched from the melt, and that r²SCAN+rVV10 relaxed to zero stress. Its lower part is held, and the cut bonds there are capped with H or OH. That potential chose which silanols to condense, and annealed the top, and r²SCAN+rVV10 then chose among several forms. This is one patch of 1.5 nm² of one glass, whose sites differ from each other and from other patches'. It has strained small rings, and hollows about 5 Å deep. The first exchange was kept to silanols with another Si's within 3.2 Å, so that a second is in reach. For this record DFT relaxed all but the 34 held atoms of the slab's 101 (AlSi₂₉H₁₀O₆₀Cl), in a periodic cell of 12.05 by 12.04 Å at 91° (1.45 nm²) that is 25 Å high.", "dft": "Plane-wave PAW DFT in our DFT code, with a cutoff of 540 eV (around which the plane waves fade out), the Γ point alone, Gaussian smearing of 0.01 eV and a dipole correction. Each gas is one molecule in a box, at the same cutoff. Structures were converged on r²SCAN+rVV10's own forces, to 0.03 eV/Å unless a doubt says otherwise, by our optimiser, in which a learned potential only chooses the next point. Each energy is then a single point with a search for lower electronic states, magnetic ones included. The values in HSE06-D3(BJ), rev-vdW-DF2, RPBE and ωB97M-V are such single points on r²SCAN+rVV10's structures, and not those methods' own minima or saddles. RPBE has no dispersion term, so can put a state that dispersion binds, as it does a large adsorbed molecule, far too high.", "search": "Paths were searched with the potential PET-MAD (PET-MAD-S 1.6, learned from r²SCAN without spin), with D3(BJ) added. From 5 choices of reacting atoms it relaxed 160 poses with the bonds half made, tried to climb from 17 of them to saddles, and drove the bonds from 20 other starts, and found 15 paths, repeats included. The choices were of these sorts: at an OH bonded to one Al and one Si, with that group's own hydrogen; at an OH bonded to one Si, with that group's own hydrogen; at an OH bonded to one Si, with the proton of a neighbour, an OH bonded to one Si. A second learned potential made 134 further searches for saddles. The path that is given began as the second potential's proposal. 3 of the lowest paths were then tried in DFT. The record gives one that runs downhill from the gas if there is one, and otherwise the lowest, preferring those without side reactions. Each saddle has a negative curvature in DFT, and was followed down on both sides. A lower path, or another reaction altogether, may exist.", "clusters": "A value “on a cluster” is the slab's in ωB97M-V, plus the named method's less ωB97M-V's on H8AlClO6Si2, which is cut from each structure around the reacting atoms, with H on its 7 cut bonds. A gas is its own cluster. Those runs are our DFT code's, all-electron and scalar-relativistic, with the functionals in x2c-TZVPPall with added diffuse functions, and with no counterpoise correction. CCSD(T) is on restricted Hartree–Fock orbitals, with a frozen core and frozen natural orbitals, in x2c-TZVPPall, and MP2 adds the step to x2c-QZVPPall with diffuse functions, without extrapolating. Whatever the cluster leaves out, such as most of a molecule's binding by dispersion, stays the hybrid's. As a test of the cut, the change from r²SCAN+rVV10 to ωB97M-V in the barrier differs by 0.02 eV between cluster and slab, or 2% of that value.", "zero_point_terms": "They are harmonic, from the vibrations of 7 atoms at and around the reacting bonds, with all the others held. Each is for r²SCAN+rVV10's own states, and needn't suit a method whose value is between others.", "warnings": "The optimiser's points go through the program's interface for dynamics, which can warn of a trajectory's energy whenever the search jumps to an unrelated structure. A real change of electronic state at a given structure shows against its single point, and is then listed as a doubt."}, "known_errors": ["This sort of step missed our check against measurements. Against 4 measured apparent activation energies, of silanes with silica's OH and of water with Al–CH₃, with zero-point terms added, r²SCAN+rVV10 was off by 0.27 eV on average (31% of their mean size), and too low in 2. On the same structures the error was 0.26 eV (30%) in HSE06-D3(BJ), 0.28 eV (33%) in rev-vdW-DF2, 0.48 eV (56%) in RPBE. Of 5 differences over 0.3 eV between those cases, r²SCAN+rVV10 had the right sign in 3, and was off by 0.45 eV (55%) on average. One reference was measured in supercritical CO₂, and one is our slope through two measured rates. No barrier of a metal precursor, or on a nitride, was checked. As a rough test of energies, one molecule's ligand exchanges in r²SCAN+rVV10 released this share of a whole cycle's measured heat, which includes the film's condensation: 72% for Al₂O₃.", "In 97 random steps of this kind, searched with one potential, a second search with twice the tries found a path more than 0.1 eV lower, or one with no barrier, in 16, where barriers averaged 0.9 eV. Three slower ones hadn't ended, and neither search can find a mechanism that wasn't among its routes.", "On our structures, mostly of non-metals, VASP's single points repeated 133 of r²SCAN+rVV10's barriers to 0.008 eV on average (1% of their mean size), and 159 reaction energies to 0.012 eV (1%). A finer k-mesh moved such values by under 0.01 eV on average (under 1%), and by 0.17 eV at most.", "Energies are electronic ones, extrapolated to no smearing, with no zero-point, thermal or entropy terms and no spin–orbit coupling. They hold for this slab and coverage, and the slab's size wasn't varied for this case."], "reacting_bonds": {"site_and_mechanism": "at an OH bonded to one Al and one Si, with that group's own hydrogen", "bonds_to_form": ["H93–Cl101"], "bonds_to_break": ["O92–H93"], "bonds_free_to_break_or_stay": ["Al100–Cl101"]}, "outcome": "One saddle was found on the path. The path's largest rise is from the surface before the step to the products apart.", "values": [{"quantity": "barrier", "definition": "The energy of the saddle less that of the surface before the step. The path itself starts 0.10 eV above the latter, and no barrier between those two was calculated.", "eV": {"r²SCAN+rVV10": 1.04, "CCSD(T) on a cluster": 1.06, "HSE06-D3(BJ)": 1.05, "rev-vdW-DF2": 0.95, "RPBE": 0.98, "ωB97M-V": 1.06}, "agreement": "The slab's 4 methods with dispersion span 0.11 eV, or 11% of r²SCAN+rVV10's value.", "zero_point_term_to_add_eV": {"r²SCAN+rVV10": -0.12}}, {"quantity": "reverse barrier", "definition": "The energy of the saddle less that of the path's end.", "eV": {"r²SCAN+rVV10": 0.0, "CCSD(T) on a cluster": 0.03, "HSE06-D3(BJ)": 0.01, "rev-vdW-DF2": 0.0, "RPBE": 0.0, "ωB97M-V": 0.03}, "agreement": "The slab's 4 methods with dispersion span 0.03 eV.", "zero_point_term_to_add_eV": {"r²SCAN+rVV10": -0.01}}, {"quantity": "largest rise", "definition": "Each method's own largest rise from one state to a later one, between the reactants and the products, among the states that it calculated. In r²SCAN+rVV10 it's from the surface before the step to the products apart.", "eV": {"r²SCAN+rVV10": 1.5, "CCSD(T) on a cluster": 1.43, "HSE06-D3(BJ)": 1.47, "rev-vdW-DF2": 1.36, "RPBE": 1.18, "ωB97M-V": 1.44}, "agreement": "The slab's 4 methods with dispersion span 0.14 eV, or 9% of r²SCAN+rVV10's value.", "zero_point_term_to_add_eV": {"r²SCAN+rVV10": -0.16}}, {"quantity": "reaction energy", "definition": "The energy of the products apart less that of the surface before the step. It's negative where the step releases energy. The surface after was relaxed from this path's end, and may not be in its lowest form.", "eV": {"r²SCAN+rVV10": 1.5, "CCSD(T) on a cluster": 1.43, "HSE06-D3(BJ)": 1.47, "rev-vdW-DF2": 1.36, "RPBE": 1.18, "ωB97M-V": 1.44}, "agreement": "The slab's 4 methods with dispersion agree on the sign, and span 0.14 eV, or 9% of r²SCAN+rVV10's value. RPBE, without dispersion, has the same sign as r²SCAN+rVV10.", "zero_point_term_to_add_eV": {"r²SCAN+rVV10": -0.16}}, {"quantity": "reaction energy to the lowest product found", "definition": "The same equation's energy, to the lowest product of a separate search over sites and conformers, which a learned potential proposed and DFT relaxed. No path to that product was calculated. This case's series take this value. Its route or site, before it relaxed: at an OH bonded to one Al and one Si, with that group's own hydrogen. In it O92 is bonded to Si71 and Al100; Al100 is bonded to O99, O95, O92, O65 and Si71.", "eV": {"r²SCAN+rVV10": 1.41, "HSE06-D3(BJ)": 1.39, "rev-vdW-DF2": 1.27, "RPBE": 1.09, "ωB97M-V": 1.36}, "agreement": "The slab's 4 methods with dispersion agree on the sign, and span 0.14 eV, or 10% of r²SCAN+rVV10's value. RPBE, without dispersion, has the same sign as r²SCAN+rVV10."}, {"quantity": "reaction energy before anything leaves", "definition": "The energy of the path's end less that of the surface before the step.", "eV": {"r²SCAN+rVV10": 1.04, "CCSD(T) on a cluster": 1.02, "HSE06-D3(BJ)": 1.04, "rev-vdW-DF2": 0.95, "RPBE": 0.98, "ωB97M-V": 1.02}, "agreement": "The slab's 4 methods with dispersion agree on the sign, and span 0.09 eV, or 9% of r²SCAN+rVV10's value. RPBE, without dispersion, has the same sign as r²SCAN+rVV10.", "zero_point_term_to_add_eV": {"r²SCAN+rVV10": -0.11}}, {"quantity": "desorption energy of what leaves", "definition": "The energy of the products apart less that of the path's end. It includes the surface's relaxation afterwards, and no barrier to it was searched for.", "eV": {"r²SCAN+rVV10": 0.46, "CCSD(T) on a cluster": 0.4, "HSE06-D3(BJ)": 0.43, "rev-vdW-DF2": 0.4, "RPBE": 0.2, "ωB97M-V": 0.42}, "agreement": "The slab's 4 methods with dispersion agree on the sign, and span 0.06 eV, or 13% of r²SCAN+rVV10's value. RPBE, without dispersion, has the same sign as r²SCAN+rVV10.", "zero_point_term_to_add_eV": {"r²SCAN+rVV10": -0.05}}], "rate_constants": {"about": "log₁₀ of rates in s⁻¹ over one saddle at one site, by harmonic transition-state theory. Each takes its method's energies, and r²SCAN+rVV10's quantum vibrations of the atoms that the zero-point terms cover, with those under 50 cm⁻¹ raised to that. The spread is that of the methods with dispersion. It isn't the whole error, since tunnelling, other paths, anharmonic motion and the other atoms' entropy are left out. None is given where a barrier is too low for the theory, or from a molecule that the method binds by under 3kT. They haven't been checked against measurements, and aren't rates of growth or etching.", "tables": [{"of": "From the surface before the step over the saddle. The products lie above this saddle, so the whole step can be far slower.", "rates": [{"celsius": 100, "log10_per_second": {"r²SCAN+rVV10": 0.3, "CCSD(T) on a cluster": 0.1, "HSE06-D3(BJ)": 0.1, "rev-vdW-DF2": 1.5, "RPBE": 1.1, "ωB97M-V": 0.1}, "spread_in_decades": 1.4}, {"celsius": 200, "log10_per_second": {"r²SCAN+rVV10": 3.0, "CCSD(T) on a cluster": 2.8, "HSE06-D3(BJ)": 2.9, "rev-vdW-DF2": 4.0, "RPBE": 3.6, "ωB97M-V": 2.8}, "spread_in_decades": 1.2}, {"celsius": 300, "log10_per_second": {"r²SCAN+rVV10": 4.8, "CCSD(T) on a cluster": 4.6, "HSE06-D3(BJ)": 4.7, "rev-vdW-DF2": 5.6, "RPBE": 5.3, "ωB97M-V": 4.6}, "spread_in_decades": 1.0}, {"celsius": 400, "log10_per_second": {"r²SCAN+rVV10": 6.0, "CCSD(T) on a cluster": 5.9, "HSE06-D3(BJ)": 5.9, "rev-vdW-DF2": 6.7, "RPBE": 6.4, "ωB97M-V": 5.9}, "spread_in_decades": 0.8}]}]}, "states": {"about": "All of these are r²SCAN+rVV10's, unless a key names another method. An atom's number is its place in the cell, and a bonded neighbour is any atom within about 1.3 times the sum of the covalent radii, which at a saddle can be a mere contact. Energies count from the surface before the step, with any arriving gas far away. An imaginary wavenumber is from DFT's curvature along a direction that the optimiser's model gave, so its size is a lower limit. Stiff vibrations are the harmonic ones above 1300 cm⁻¹, of the atoms around the reacting bonds alone. A slab's gap and edges are those of the whole thin slab at its k-points, surface states and underside included, so they aren't the material's own. Where a molecule has no bound empty level, its LUMO is a state of its box. The dipole is the whole cell's, and is positive where its positive end is on top.", "in_order": [{"state": "the surface before the step", "is": "a minimum", "energy_eV": 0.0, "lengths_Å": {"H93–Cl101": 2.56, "O92–H93": 0.97, "Al100–Cl101": 2.11}, "stiff_vibrations_per_cm": [3694], "bonded_neighbours_Å": {"O92": "H93 0.97, Si71 1.72, Al100 1.98", "H93": "O92 0.97", "Al100": "O99 1.73, O95 1.75, O92 1.98, Cl101 2.11", "Cl101": "Al100 2.11"}, "bader_charges_e": {"O92": -1.5, "H93": 0.64, "Al100": 2.56, "Cl101": -0.82}, "gap_eV": {"r²SCAN+rVV10": 5.84, "HSE06-D3(BJ)": 6.74}, "band_edges_from_the_vacuum_eV": {"r²SCAN+rVV10": {"highest_filled": -8.22, "lowest_empty": -2.37}, "HSE06-D3(BJ)": {"highest_filled": -8.93, "lowest_empty": -2.18}}, "dipole_e_Å": -0.8}, {"state": "the path's start", "is": "a minimum", "energy_eV": 0.1, "lengths_Å": {"H93–Cl101": 2.56, "O92–H93": 0.97, "Al100–Cl101": 2.12}}, {"state": "the saddle", "is": "a saddle", "energy_eV": 1.04, "lengths_Å": {"H93–Cl101": 1.32, "O92–H93": 1.85, "Al100–Cl101": 2.46}, "angles_deg": {"O92–H93–Cl101": 125, "Al100–Cl101–H93": 71}, "imaginary_wavenumber_per_cm": 74, "stiff_vibrations_per_cm": [2497], "bonded_neighbours_Å": {"O92": "Si71 1.64, Al100 1.78", "H93": "Cl101 1.32", "Al100": "O99 1.72, O95 1.72, O92 1.78, Cl101 2.46", "Cl101": "H93 1.32, Al100 2.46"}, "bader_charges_e": {"O92": -1.65, "H93": 0.41, "Al100": 2.57, "Cl101": -0.42}, "gap_eV": {"r²SCAN+rVV10": 6.09, "HSE06-D3(BJ)": 7.18}, "dipole_e_Å": -0.06}, {"state": "the path's end", "is": "a minimum", "energy_eV": 1.04, "lengths_Å": {"H93–Cl101": 1.3, "O92–H93": 2.14, "Al100–Cl101": 2.48}, "stiff_vibrations_per_cm": [2763], "bonded_neighbours_Å": {"O92": "Si71 1.63, Al100 1.76", "H93": "Cl101 1.30", "Al100": "O99 1.72, O95 1.73, O92 1.76, Cl101 2.48", "Cl101": "H93 1.30, Al100 2.48"}, "bader_charges_e": {"O92": -1.67, "H93": 0.38, "Al100": 2.57, "Cl101": -0.37}, "gap_eV": {"r²SCAN+rVV10": 6.05, "HSE06-D3(BJ)": 7.12}, "dipole_e_Å": 0.03}, {"state": "the surface after the step", "is": "a minimum", "bonded_neighbours_Å": {"O92": "Si71 1.62, Al100 1.76", "Al100": "O99 1.72, O95 1.72, O92 1.76, O65 2.12, Si71 2.56"}, "bader_charges_e": {"O92": -1.66, "Al100": 2.58}, "gap_eV": {"r²SCAN+rVV10": 5.93, "HSE06-D3(BJ)": 7.08}, "band_edges_from_the_vacuum_eV": {"r²SCAN+rVV10": {"highest_filled": -8.02, "lowest_empty": -2.08}, "HSE06-D3(BJ)": {"highest_filled": -8.95, "lowest_empty": -1.87}}, "dipole_e_Å": -0.55, "other_bonds_since_the_reactants": "O65–Al100 formed"}, {"state": "the leaving gas", "is": "a molecule of HCl", "lengths_Å": {"H93–Cl101": 1.28}, "stiff_vibrations_per_cm": [2974], "bonded_neighbours_Å": {"H93": "Cl101 1.28", "Cl101": "H93 1.28"}, "bader_charges_e": {"H93": 0.29, "Cl101": -0.29}, "homo_lumo_gap_eV": {"r²SCAN+rVV10": 7.77, "HSE06-D3(BJ)": 8.29}}]}, "structures": {"about": "Positions in Å of the reacting groups and the atoms that hold them, with the vacuum along +z. The slab is periodic in its plane, so two bonded atoms may be printed a cell apart. The minima and saddles are r²SCAN+rVV10's.", "the path's start": "Si71 10.17 0.99 14.44; O92 10.98 1.81 15.70; H93 10.91 1.47 16.61; O95 9.19 4.09 14.79; O99 11.66 4.95 15.62; Al100 10.48 3.72 15.91; Cl101 9.99 3.44 17.96", "the saddle": "Si71 10.23 1.02 14.53; O92 10.93 1.85 15.76; H93 10.36 2.18 17.49; O95 9.21 4.08 14.75; O99 11.69 4.94 15.60; Al100 10.63 3.59 15.60; Cl101 10.05 3.37 17.98", "the path's end": "Si71 10.24 1.02 14.53; O92 10.93 1.85 15.76; H93 10.20 2.25 17.74; O95 9.21 4.08 14.74; O99 11.69 4.93 15.59; Al100 10.63 3.57 15.58; Cl101 9.99 3.51 17.98"}, "run_times": ["search for the lowest product with the learned potential PET-MAD and D3(BJ), 3 runs (101 to 105 atoms): 390 to 545 s each on 16 vCPUs (AMD EPYC, Intel Xeon).", "first guesses at the step's saddles with the learned potential PET-MAD and D3(BJ), 3 runs (101 to 105 atoms): 283 to 752 s each on 16 vCPUs (AMD EPYC, Intel Xeon).", "relaxations with a learned potential, and not DFT, 3 runs (99 to 103 atoms): 12 to 55 s each on one shared H100.", "checks of the proposed structures with the learned potential PET-MAD and D3(BJ), 4 runs (101 to 105 atoms): 44 to 147 s each on 8 vCPUs (AMD EPYC).", "r²SCAN+rVV10 relaxation in our DFT code, with the learned potential PET-MAD choosing the steps, 16 runs (99 to 103 atoms): 32 to 108 s each on 16 vCPUs (AMD EPYC, AMD EPYC 9755, Intel Xeon).", "r²SCAN+rVV10 single point in our DFT code, with a search for lower electronic states, 20 runs (99 to 103 atoms): 39 to 142 s each on 16 vCPUs (AMD EPYC, Intel Xeon).", "r²SCAN+rVV10 relaxation of a molecule in our DFT code, with the learned potential PET-MAD choosing the steps, 2 runs (2 to 4 atoms): 16 to 41 s each on 8 vCPUs (AMD EPYC, Intel Xeon).", "r²SCAN+rVV10 single point of a molecule in our DFT code, with a search for lower electronic states, 2 runs (2 to 4 atoms): 17 to 24 s each on 8 vCPUs (AMD EPYC, Intel Xeon).", "search for the step's paths with the learned potential PET-MAD and D3(BJ) (101 atoms): 2,082 s on 16 vCPUs (Intel Xeon).", "searches for saddles and their ends with a learned potential, and not DFT, 3 runs (101 atoms): 9 to 164 s each on one shared H100.", "turning groups about their bonds, with no energies: 2 s on 4 vCPUs (AMD EPYC).", "r²SCAN+rVV10 search for saddles and their ends in our DFT code, with the learned potential PET-MAD choosing the steps (101 atoms): 586 s on 16 vCPUs (Intel Xeon).", "rev-vdW-DF2 single point in our DFT code, with a search for lower electronic states, 2 runs (99 to 101 atoms): 31 to 43 s each on 16 vCPUs (AMD EPYC, Intel Xeon).", "RPBE single point in our DFT code, with a search for lower electronic states, 2 runs (99 to 101 atoms): 23 to 31 s each on 16 vCPUs (AMD EPYC).", "HSE06-D3(BJ) single point in our DFT code, with a search for lower electronic states, 2 runs (99 to 101 atoms): 153 to 154 s each on 16 vCPUs (AMD EPYC).", "ωB97M-V single point in our DFT code, with a search for lower electronic states, 2 runs (99 to 101 atoms): 570 to 817 s each on 16 vCPUs (AMD EPYC, Intel Xeon).", "rev-vdW-DF2 single point of a molecule in our DFT code, with a search for lower electronic states (2 atoms): 11 s on 8 vCPUs (AMD EPYC).", "RPBE single point of a molecule in our DFT code, with a search for lower electronic states (2 atoms): 5 s on 8 vCPUs (AMD EPYC).", "HSE06-D3(BJ) single point of a molecule in our DFT code, with a search for lower electronic states (2 atoms): 29 s on 8 vCPUs (Intel Xeon).", "ωB97M-V single point of a molecule in our DFT code, with a search for lower electronic states (2 atoms): 29 s on 8 vCPUs (AMD EPYC).", "rev-vdW-DF2 single points on 3 structures in our DFT code, with a search for lower electronic states (101 atoms): 139 s on 16 vCPUs (AMD EPYC).", "RPBE single points on 3 structures in our DFT code, with a search for lower electronic states (101 atoms): 81 s on 16 vCPUs (Intel Xeon).", "HSE06-D3(BJ) single points on 3 structures in our DFT code, with a search for lower electronic states (101 atoms): 583 s on 16 vCPUs (AMD EPYC).", "ωB97M-V single points on 3 structures in our DFT code, with a search for lower electronic states (101 atoms): 1,257 s on 16 vCPUs (AMD EPYC).", "r²SCAN+rVV10 force constants by finite differences in our DFT code, 4 runs (99 to 101 atoms): 213 to 1,113 s each on 16 vCPUs (AMD EPYC, Intel Xeon).", "r²SCAN+rVV10 force constants by finite differences in our DFT code (2 atoms): 21 s on 8 vCPUs (AMD EPYC).", "single points of a molecule or a capped cluster in HSE06-D3(BJ), ωB97M-V, r²SCAN+rVV10, in a triple-zeta basis, in our DFT code, 5 runs (2 to 18 atoms): 4 to 20 s each on 8 vCPUs (Intel Xeon).", "CCSD(T) of a molecule or a capped cluster in a triple-zeta basis, with MP2 in a quadruple-zeta one, in our DFT code, 3 runs (18 atoms): 72 to 82 s each on 32 vCPUs (AMD EPYC 9755).", "CCSD(T) of a molecule or a capped cluster in a triple-zeta basis, with MP2 in a quadruple-zeta one, in our DFT code (16 atoms): 48 s on 16 vCPUs (AMD EPYC).", "CCSD(T) of a molecule or a capped cluster in a triple-zeta basis, with MP2 in a quadruple-zeta one, in our DFT code (2 atoms): 5 s on 8 vCPUs (Intel Xeon)."]}